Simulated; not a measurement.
{"formula": "La4Ni3O10", "space_group": "I4/mmm", "property": "band gap", "method": {"name": "HSE06, without phonons or spin–orbit coupling", "program": "dft"}, "notes": ["HSE06 exaggerates a metal's splitting of the spins, and can make a half-metal of one that really has no such gap, or no moments.", "The calculation keeps the crystal's symmetry, so it could miss a gap that needs orbitals or charges to order, or atoms to pair.", "The remaining notes are on the crystal's structure and ground state.", "A measured crystal that otherwise matches it is reported with a distortion to a lower symmetry, which the calculated one lacks.", "A real form can lie above another if it is made at high pressure or temperature. DFT can also misrank two forms, as r²SCAN puts rutile above anatase, and hcp Co above bcc.", "r²SCAN+U can choose the wrong magnetic order, or give one to a crystal that really has none."], "caution": "Some of these results are doubtful; see the notes after them.", "values": {"band_gap_eV": 0.0, "gap_of_one_spin_eV": 3.74, "sizes_of_the_largest_moments_within_atomic_spheres_μB": {"Ni": 1.42}}, "structure": {"cell": {"a": 3.845, "c": 27.942}, "sites": [["La", "4e", 0, 0, 0.3017], ["La", "4e", 0, 0, 0.433], ["Ni", "2a", 0, 0, 0], ["Ni", "4e", 0, 0, 0.1397], ["O", "4c", 0, 0.5, 0], ["O", "4e", 0, 0, 0.0682], ["O", "4e", 0, 0, 0.2165], ["O", "8g", 0, 0.5, 0.1392]], "relaxed_in": "r²SCAN+U (U = 2.4 eV on Ni)", "starting_structure": "a calculated one from the Materials Project"}, "ground_state": {"method": "r²SCAN+U", "program": "dft", "energy_above_hull_meV_per_atom": 12, "band_gap_eV": 0.0, "magnetic_order": "ferromagnetic", "kind_of_order_is_decided_in_this_method": false}, "notes_on_the_results": {"notes": ["It is a half-metal in HSE06: the minority spin has a gap of 3.74 eV, with the Fermi level about 1.7 eV above the gap's lower edge.", "In r²SCAN+U it is a half-metal too.", "The remaining notes are on the crystal's structure and ground state.", "The crystal lies 12 meV per atom above another structure of this formula, a measured one (COD 1521522) in space group Cmce.", "The magnetic order is undecided, since the lowest states are too close to rank with confidence.", "The Ni ions lie on a symmetry axis and, by a rough count from the net moment, may have their d level partly filled, and no run started from a Jahn–Teller distortion that alternates from ion to ion. So r²SCAN+U could have missed a gap that needs such a distortion, or an order of the orbitals or charges.", "The crystal comes out as a metal with its U, which suits insulators: a U favours moments, and an order of charges or orbitals that would open a gap can be missed."], "on_the_method": {"known_error": "In our tests HSE06 and r²SCAN disagreed on which magnets are half-metals, as on Co₂MnSi and Co₂FeSi, and we have no test of one spin's gap against measurement."}}, "run_times": {"this_property": ["HSE06 single point with band energies, 2 runs (17 atoms, 81 k-points, bands at 5 k-points, spin-polarised): 4.4 to 5.6 min each on 16 vCPUs (AMD EPYC).", "PBEsol+U single point, 6 runs (17 atoms, 25 k-points, spin-polarised): 7 to 21 s each on 4 vCPUs (AMD EPYC), summing to 84 s.", "PBEsol+U search for the lowest filling of the orbitals (17 atoms, 25 k-points, spin-polarised, light settings): 2.1 min on 4 vCPUs (AMD EPYC).", "Together these used 2.9 vCPU-hours."]}}